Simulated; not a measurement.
{"formula": "TiAl3", "space_group": "I4/mmm", "property": "dilute substitutional solute", "of": {"solute": "Rh"}, "method": {"name": "r²SCAN supercell, relaxed in a fixed cell and corrected for its strain", "program": "dft", "known_error": "In pure non-magnetic metals, plain r²SCAN missed 22 measured heats of solution by 0.13 eV on average and up to 0.5, 32 changes of volume by 0.6 Å³ and up to 3.8, with transition metals' the worst, and 18 bindings with a vacancy by 0.07 eV and up to 0.2, and all three heats at saturation were 0.3 to 0.7 eV too high; no compound was checked."}, "notes": ["One atom of Rh took the place of one of Ti or Al in a supercell of 64 atoms that repeats every 10.8 Å, and the atoms were relaxed in the fixed cell. Each of three unlike sites was calculated.", "No site between the atoms was calculated. Each relaxation kept its starting symmetry, so a lower form with less would have been missed. Zero-point motion and the entropy of vibrations are left out.", "An element's sites are numbered in the order in which the structure lists them."], "caution": "The crystal's structure or ground state is in some doubt; see the notes after the results.", "structure": {"cell": {"a": 3.824, "c": 8.562}, "sites": [["Ti", "2a", 0, 0, 0], ["Al", "2b", 0, 0, 0.5], ["Al", "4d", 0, 0.5, 0.25]], "relaxed_in": "r²SCAN", "starting_structure": "a calculated one from the Materials Project"}, "values": {"replaces": "Ti", "heat_of_solution_from_its_element_eV": -1.89, "chemical_potential_of_the_replaced_atom_for_that_heat_from_its_element_eV": -1.72, "heat_of_solution_at_saturation_eV": 0.91, "change_of_volume_Å3_per_solute_atom": -5.2, "strongest_binding_with_a_neighbouring_vacancy_that_is_not_rare_at_that_chemical_potential_eV": 0.11, "that_vacancy_is_of": "Ti"}, "ground_state": {"method": "r²SCAN", "program": "dft", "energy_above_hull_meV_per_atom": 9, "magnetic_order": "none"}, "notes_on_the_results": {"notes": ["Its heat of solution on Ti is −1.89 eV, counted from fcc Rh (space group Fm-3m), so dissolving it gives off heat. That is for the growth of the host that favours the solute most, with a chemical potential, counted from the element at 0 K, of −1.72 eV for Ti, in equilibrium with elemental Al. It would be −0.59 eV on Al2 and 0.25 eV on Al1, in the growth that favours each. So those differences aren't site preferences. In a growth in which the host is poorest in Ti, the Rh prefers the site of Ti to that of Al2 by 1.61 eV. In a growth in which the host is poorest in Al, the Rh prefers the site of Ti to that of Al2 by 0.36 eV. At saturation the heat on Ti is 0.91 eV, with chemical potentials, counted from the elements at 0 K, of −2.72 eV for Rh and −1.64 eV for Ti, in equilibrium with solid Rh₂Al₉ from the Materials Project and solid Rh₂Al₅ from the Materials Project. The higher that is, the less dissolves.", "Relaxing moves the nearest atoms: 12 Al by 0.01 Å inwards on average. By the cell's stress and the host's bulk modulus, each atom of Rh would shrink the crystal by 5.2 Å³, or 33% of a mean atom's volume. The Rh has next to no moment.", "Its binding energy with a vacancy of Ti at 3.82 Å is 0.11 eV, so they attract. There the Rh, which is on Ti, moves 0.13 Å towards the empty site. With other neighbours it is 0.77 eV for Al1 at 2.70 Å and 0.52 eV for Al2 at 2.87 Å. Each is counted from the solute and the vacancy in cells of their own, with every cell corrected for its strain. A lone vacancy takes 0.90 eV on Ti, 2.56 eV on Al1 and 2.82 eV on Al2, in the growth for which the heat of solution is given. A kind that takes over 0.3 eV more than the cheapest is rare, and its binding doesn't count.", "The remaining notes are on the crystal's structure and ground state.", "The crystal lies 9 meV per atom above another structure of this formula, in space group I4/mmm too but with its atoms arranged differently."]}, "run_times": {"this_property": ["Choice of a supercell: 3 s on 16 vCPUs (AMD EPYC).", "r²SCAN single point, 8 runs: from 6 s (4 atoms, 2,304 k-points) to 3.2 min (63 atoms, 144 k-points) on 4 vCPUs, summing to 9.9 min.", "r²SCAN single point, 16 runs: from 22 s (64 atoms, 16 k-points, spin-polarised) to 2.2 min (63 atoms, 144 k-points) on 16 vCPUs (AMD EPYC), summing to 14 min.", "r²SCAN relaxation in a fixed cell, 16 runs (16 k-points): from 15 s (64 atoms, 4 steps) to 48 s (63 atoms, 5 steps) on 16 vCPUs, summing to 6.1 min.", "r²SCAN relaxation in a fixed cell, 3 runs (16 k-points): from 59 s (64 atoms, 4 steps) to 1.7 min (63 atoms, spin-polarised, 2 steps) on 4 vCPUs (Intel Xeon), summing to 3.8 min.", "Together these used 6.4 vCPU-hours.", "Its runs, timed or not, include those on the perfect crystal, but not any shared ones behind its elements' energies and its competing phases."]}}